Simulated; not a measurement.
{"formula": "CaLaMg2", "space_group": "P4/mmm", "property": "relaxed structure and formation energy", "method": {"name": "r²SCAN", "program": "dft", "known_error": "On alloys and other crystals with few anions or none in our tests, it missed measured formation enthalpies by 0.05 eV per atom and volumes by 1.5% on average. Its competing phases and elements may have used any of our builds. Put on one zero, their energies agreed within 0.13 meV per atom in nine of ten, but about one magnetic run in fifty ended in another state."}, "notes": ["A learned potential took the relaxation's first steps, and DFT finished it. No distortion of lower symmetry was looked for, except any that an order of spins or orbitals brings, so the crystal may be unstable against one.", "The hull is built from a list of measured and predicted phases of these elements, in the same method. Most of those were relaxed by a learned potential and then loosely by DFT, which in a few left the potential's cell as it was.", "The states at the Fermi level are averaged over about 0.1 eV.", "The formation energy is relative to fcc Ca, double hcp La and hcp Mg."], "caution": "Some of these results are doubtful; see the notes after them.", "values": {"formation_energy_eV_per_atom": -0.092, "energy_above_hull_meV_per_atom": 28, "cohesive_energy_eV_per_atom": 2.45, "band_gap_eV": 0.0, "states_at_fermi_level_per_eV_per_atom": 0.92, "unenhanced_sommerfeld_coefficient_mJ_per_K2_per_mol_of_atoms": 2.16, "density_g_per_cm3": 2.98, "volume_Å3_per_atom": 31.68, "magnetic_order": "ferromagnetic", "kind_of_order_is_decided_in_this_method": false, "net_moment_μB_per_formula_unit": 0.4, "dimensions_of_bonding": 3, "is_polar": false, "nearest_neighbours_Å": {"Ca–Mg": 3.45, "La–Mg": 3.46}, "neighbours": {"Ca": "8 Mg at 3.45 Å, 2 La at 3.94 Å and 4 Ca at 4.01 Å", "La": "8 Mg at 3.46 Å, 2 Ca at 3.94 Å and 4 La at 4.01 Å", "Mg": "4 Ca at 3.45 Å and 4 La at 3.46 Å"}, "shortest_distances_of_other_pairs_Å": {"Mg–Mg": 3.92}, "lowest_mixture_of_other_formulas": [{"formula": "LaMg2", "space_group": "Fd-3m", "share_of_atoms": 0.75, "formation_energy_eV_per_atom": -0.15, "structure_is_from": "the Materials Project"}, {"formula": "Ca", "share_of_atoms": 0.25}], "energy_above_that_mixture_meV_per_atom": 21}, "structure": {"cell": {"a": 4.011, "c": 7.875}, "sites": [["Ca", "1a", 0, 0, 0], ["La", "1b", 0, 0, 0.5], ["Mg", "2h", 0.5, 0.5, 0.2486]], "relaxed_in": "r²SCAN", "before_relaxation": {"source": "a calculated one from the Alexandria database", "space_group": "P4/mmm", "cell": {"a": 4.013, "c": 7.755}, "sites": [["Ca", "1a", 0, 0, 0], ["La", "1b", 0, 0, 0.5], ["Mg", "2h", 0.5, 0.5, 0.2513]]}}, "notes_on_the_results": {"notes": ["The crystal lies 28 meV per atom above another structure of this formula, one from the Materials Project in space group Fm-3m. That structure has a formation energy of −0.120 eV per atom and 31.3 Å³ per atom, and is listed with 4 atoms in its primitive cell. On its own mesh of k-points, that structure's gap is zero in r²SCAN.", "The magnetic order is undecided, since the lowest states are too close to rank with confidence. DFT often gives a metal weak moments that the real one lacks, so this one's may not be real."]}, "run_times": {"relaxation_and_ground_state": ["The learned potential PET-MAD, first guess at the structure, which DFT may not use (4 atoms): 14 s on 4 vCPUs (Intel Xeon).", "r²SCAN single point, 10 runs: from 6 s (4 atoms, 294 k-points, light settings) to 21 s (8 atoms, 144 k-points, spin-polarised, light settings) on 4 vCPUs (AMD EPYC), summing to 1.9 min.", "r²SCAN single point, 2 runs (spin-polarised): 14 s (16 atoms, 96 k-points, light settings) and 19 s (8 atoms, 864 k-points) on 16 vCPUs (AMD EPYC).", "r²SCAN relaxation (4 atoms, 294 k-points, spin-polarised, 5 steps): 24 s on 4 vCPUs (AMD EPYC).", "r²SCAN relaxation, 2 runs (4 atoms, spin-polarised, 4 steps): 15 s (1,690 k-points) and 22 s (1,728 k-points) on 16 vCPUs (AMD EPYC).", "r²SCAN single point with band energies (4 atoms, 1,728 k-points, bands at 160 k-points, spin-polarised): 15 s on 16 vCPUs (AMD EPYC).", "Together these used 33 vCPU-minutes."]}}